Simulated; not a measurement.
{"formula": "BaAu2SnTe4", "space_group": "I222", "property": "dielectric response", "method": {"name": "r²SCAN perturbation theory for the field, and r²SCAN+rVV10 finite displacements for the vibrations, at 0 K", "program": "dft", "known_error": "In our tests against measurements, in r²SCAN, electronic permittivities were typically 5% off (81 crystals)."}, "notes": ["The remaining notes are on the crystal's structure and ground state.", "The ground state's two gaps alone don't show whether spin–orbit coupling has inverted the bands.", "Without spin–orbit coupling, a narrow gap in r²SCAN+rVV10 of a compound of Sb, Te, Hg or Tl can be too wide as well as too narrow."], "caution": "Some of these results are doubtful; see the notes after them.", "structure": {"cell": {"a": 7.363, "b": 8.464, "c": 8.786}, "sites": [["Ba", "2a", 0, 0, 0], ["Au", "4j", 0, 0.5, 0.167], ["Sn", "2c", 0, 0, 0.5], ["Te", "8k", 0.2199, 0.1892, 0.3184]], "relaxed_in": "r²SCAN+rVV10", "starting_structure": "a calculated one from the Alexandria database"}, "values": {"static_permittivity": null, "electronic_permittivity": null, "ionic_permittivity": null, "refractive_index": null, "principal_refractive_indices": null, "birefringence": null, "reflectance_below_the_gap": null, "electronic_polarisability_Å3_per_formula_unit": null, "static_permittivity_tensor": null, "electronic_permittivity_tensor": null, "born_charges_e": null, "infrared_active_frequencies_cm-1": null, "permittivity_that_each_adds": null, "other_optical_frequencies_cm-1": null, "highest_polar_longitudinal_frequency_cm-1": null}, "ground_state": {"method": "r²SCAN+rVV10", "program": "dft", "energy_above_hull_meV_per_atom": 37, "magnetic_order": "none"}, "notes_on_the_results": {"notes": ["The numbers that follow are only as calculated, and are too unsure to count as results. In r²SCAN+rVV10 the gap is only 0.09 eV, under our limit of 0.1 eV, below which the response to a field may not be converged.", "Electronic permittivity ε∞, with the ions held: 11.99 along a, 9.37 along b and 8.21 along c, with a mean of 9.86. Well below the gap and above the vibrations, the mean gives a refractive index of 3.140, and the birefringence is 0.597. The least direct gap is only 0.09 eV in r²SCAN+rVV10, whose gaps are usually too narrow, so the electronic permittivity and the figures that grow with it may be too large. In our tests r²SCAN's ε∞ was 7% above measurement in GaAs, but 29% in Cu₂O, whose band edge has d states.", "Born charges in e, as means over directions: Ba +2.83 (principal values +2.23, +3.11 and +3.14), Au +0.50 (principal values +0.04, +0.34 and +1.12), Sn +2.70 (principal values +1.90, +2.65 and +3.56), Te −1.63 (principal values −2.15, −1.44 and −1.30).", "Static permittivity, with the ions free and the cell held: 16.4 along a, 18.0 along b and 11.0 along c, with a mean of 15.1. Of the 5.27 that the ions add to the mean permittivity, 1.89 comes from the vibration at 17 cm⁻¹ (kinetic energy 34% Au, 32% Te and 30% Ba), 0.74 from that at 106 cm⁻¹ (51% Te and 46% Ba) and 0.60 from that at 23 cm⁻¹ (47% Ba and 43% Te). The polar vibrations' mean frequency, weighted by what each adds and taken over inverse squares, is 26 cm⁻¹.", "Optical vibrations at Γ, without the longitudinal shift, run from 17 to 185 cm⁻¹, and number 21. The lowest optical vibration's kinetic energy is 34% Au, 32% Te and 30% Ba, and the highest one's 58% Sn and 42% Te. With the field that a long polar wave brings, the highest frequency in any direction is 189 cm⁻¹.", "The lowest frequency is too near zero to tell whether the crystal would distort, since for such a vibration a real one under 20 cm⁻¹ can't be told from an imaginary one.", "Spin–orbit coupling may invert the bands, and these values, which leave it out, could then be far off."]}, "run_times": {"this_property": ["r²SCAN+rVV10 finite-difference Γ-point phonons with their ground state, 2 runs (8 atoms): 1.7 min (144 k-points) and 5.3 min (576 k-points) on 16 vCPUs (AMD EPYC).", "r²SCAN DFPT permittivity and Born charges with their ground state (8 atoms, 144 k-points, further k-points of its own for the field's response): 1.9 min on 16 vCPUs (AMD EPYC).", "Together these used 2.4 vCPU-hours."]}}